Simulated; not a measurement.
{"material": "amorphous Ba₂Sc₂O₅ on SiGe₃", "family": "amorphous insulators on silicon, germanium and other cubic channels", "design": {"channel": "SiGe3", "host": "Sc", "guest": "Ba", "share": 0.5, "nitrogen": 0}, "what": "one periodic stack of amorphous Ba₂Sc₂O₅ and SiGe₃(001), with two interfaces", "formula": "Ba26Sc26Ge64O81Si24", "method": "A stack is periodic, with two abrupt interfaces on SiGe₃(001), and has no native oxide, interlayer, hydrogen or fixed charge. The insulator has just enough extra anions to take the electrons of the faces' cut bonds. The channel is an unstrained, ordered cell of eight atoms, and not a random alloy. The insulator was melted and quenched between the faces by the learned potential PET-MAD, with every mass set to 25 u, under restraints that keep the channel whole, its back bonds free of anions, the anions apart and the film unpolarised. Then r²SCAN relaxed it for up to about eight steps at one k-point, with the channel's inner planes held, and lined up the two sides by the potentials at their atoms. The insulator's edges are medians over 6 cells of the glass alone, which PET-MAD quenched and r²SCAN relaxed. They are from PBE0 with 1/ε∞ of exact exchange, in one snapshot of PET-MAD's zero-point and 300 K vibrations. The channel's edges are HSE06's at r²SCAN's lattice, with the valence edge raised as spin–orbit coupling raises r²SCAN's. The code is our DFT code, but for the channel's lattice and spin–orbit shift and the glass's ε∞, which are VASP's.", "check_against_measurements": {"summary": "This method failed its check, against internal photoemission from one group on 12 channels and photoemission from seven groups on silicon. Between channels, a change in the insulator's conduction edge over the channel's valence edge was 0.68 eV off (root mean square), where 0.5 was allowed and predicting no change gives 0.70. A change of insulator was 0.69 eV off for electrons, against 0.64, and 0.87 for holes, against 0.92. Without silica, both were about twice as far off as predicting no change. Against internal photoemission, the conduction edges of insulators other than silica lay 0.5 eV too low on silicon, on average, and 0.5 eV too high on germanium. Barriers for holes were 0.7 eV too high on average, and Al₂O₃'s and HfO₂'s on silicon 0.9 to 2.3 eV too high. Nine of the alloy channels weren't compared, SiGe among them. The channel's gap, which the barrier for electrons subtracts, is unchecked, as are the density, the permittivity and the bonds.", "properties": {}}, "caveats": ["The potential feels no long-range field, and it sets where the ions near the interface end up, and so the interface's dipole. Melting eight pairs again in r²SCAN moved their mean barriers by up to 0.7 eV, and the standard errors leave that out.", "A stack has a gap if r²SCAN gives it over 0.3 eV at its one k-point. The others are averaged in, and the mean is unsound if they are the majority.", "By our own rule, a cell is partly crystallised if its cations' strongest Bragg peak is over half a perfect crystal's. Glassy ones have 0.15 to 0.4 of it, and some lie between.", "The hybrid's gaps of these glasses can miss those of real films by about 2 eV either way. Silica's is 9.9 eV against a measured 8.9 (Afanas'ev and Stesmans, 2000)."], "this_stack": {"electron_barrier_ev": 1.546, "hole_barrier_ev": 2.377, "r2scan_gap_at_one_k_point_ev": 1.218}, "mean_of_all_stacks": {"electron_barrier_ev": 2.012, "hole_barrier_ev": 1.912, "percent_with_a_gap": 70.0}, "partly_crystallised": false, "strongest_bragg_peak_of_the_cations": 0.144, "mean_atom_of_the_channel_faces": {"bonds_to_insulator_anions": 2.0, "bonds_to_insulator_cations": 0.0, "bonds_along_the_face": 0.0, "share_with_under_four_bonds": 0.0}, "largest_force_left_ev_angstrom": 0.35, "quench_ps": 13.8, "structure_from_learned_potential": {"lattice_angstrom": [[11.229, 0.0, 0.0], [0.0, 11.229, 0.0], [0.0, 0.0, 35.994]], "sites_fractional": [["Ge", 0.0282, 0.018, 0.3885], ["Ge", 0.2407, 0.2409, 0.393], ["Ge", 0.9679, 0.4879, 0.3844], ["Ge", 0.268, 0.7786, 0.3885], ["Ge", 0.5021, 0.9707, 0.3971], ["Ge", 0.757, 0.2653, 0.393], ["Ge", 0.5202, 0.532, 0.3894], ["Ge", 0.7444, 0.7394, 0.3823], ["Ge", 0.3829, 0.1189, 0.3567], ["Ge", 0.3716, 0.6288, 0.3504], ["Ge", 0.8727, 0.1255, 0.3535], ["Ge", 0.8688, 0.6211, 0.3427], ["Si", 0.1285, 0.3777, 0.3524], ["Si", 0.1365, 0.887, 0.3478], ["Si", 0.6261, 0.381, 0.3524], ["Si", 0.6258, 0.88, 0.3491], ["Si", 0.2588, 0.0075, 0.312], ["Si", 0.2483, 0.5004, 0.3132], ["Si", 0.7507, 0.0027, 0.3131], ["Si", 0.7426, 0.4932, 0.3099], ["Ge", 0.0013, 0.2517, 0.3138], ["Ge", 0.0069, 0.7556, 0.3118], ["Ge", 0.5012, 0.2507, 0.3152], ["Ge", 0.5007, 0.753, 0.3119], ["Ge", 0.1264, 0.1236, 0.273], ["Ge", 0.3736, 0.3764, 0.273], ["Ge", 0.1264, 0.6236, 0.273], ["Ge", 0.3736, 0.8764, 0.273], ["Ge", 0.6264, 0.1236, 0.273], ["Ge", 0.8736, 0.3764, 0.273], ["Ge", 0.6264, 0.6236, 0.273], ["Ge", 0.8736, 0.8764, 0.273], ["Ge", 0.0014, 0.9986, 0.2331], ["Ge", 0.2486, 0.2514, 0.2331], ["Ge", 0.0014, 0.4986, 0.2331], ["Ge", 0.2486, 0.7514, 0.2331], ["Ge", 0.5014, 0.9986, 0.2331], ["Ge", 0.7486, 0.2514, 0.2331], ["Ge", 0.5014, 0.4986, 0.2331], ["Ge", 0.7486, 0.7514, 0.2331], ["Ge", 0.3736, 0.1236, 0.1941], ["Ge", 0.3736, 0.6236, 0.1941], ["Ge", 0.8736, 0.1236, 0.1941], ["Ge", 0.8736, 0.6236, 0.1941], ["Si", 0.1264, 0.3764, 0.1941], ["Si", 0.1264, 0.8764, 0.1941], ["Si", 0.6264, 0.3764, 0.1941], ["Si", 0.6264, 0.8764, 0.1941], ["Si", 0.2486, 0.9986, 0.156], ["Si", 0.2486, 0.4986, 0.156], ["Si", 0.7486, 0.9986, 0.156], ["Si", 0.7486, 0.4986, 0.156], ["Ge", 0.0014, 0.2514, 0.156], ["Ge", 0.0014, 0.7514, 0.156], ["Ge", 0.5014, 0.2514, 0.156], ["Ge", 0.5014, 0.7514, 0.156], ["Ge", 0.1264, 0.1236, 0.117], ["Ge", 0.3736, 0.3764, 0.117], ["Ge", 0.1264, 0.6236, 0.117], ["Ge", 0.3736, 0.8764, 0.117], ["Ge", 0.6264, 0.1236, 0.117], ["Ge", 0.8736, 0.3764, 0.117], ["Ge", 0.6264, 0.6236, 0.117], ["Ge", 0.8736, 0.8764, 0.117], ["Ge", 0.0042, 0.9995, 0.0759], ["Ge", 0.2487, 0.249, 0.0763], ["Ge", 0.002, 0.5026, 0.0765], ["Ge", 0.2437, 0.753, 0.0758], ["Ge", 0.5032, 0.9981, 0.0755], ["Ge", 0.7468, 0.2529, 0.0757], ["Ge", 0.5025, 0.5015, 0.0764], ["Ge", 0.749, 0.7482, 0.0757], ["Ge", 0.3749, 0.1239, 0.0365], ["Ge", 0.3641, 0.6174, 0.0382], ["Ge", 0.8742, 0.1225, 0.0376], ["Ge", 0.8754, 0.6232, 0.0359], ["Si", 0.1281, 0.3797, 0.0384], ["Si", 0.1277, 0.8813, 0.0342], ["Si", 0.6337, 0.3896, 0.0362], ["Si", 0.6271, 0.8714, 0.0357], ["Si", 0.2698, 0.9872, 0.9964], ["Si", 0.2686, 0.4721, 0.9981], ["Si", 0.7753, 0.9748, 0.0009], ["Si", 0.7731, 0.4898, 0.9948], ["Ge", 0.9854, 0.2733, 0.0007], ["Ge", 0.9877, 0.7637, 0.9952], ["Ge", 0.49, 0.2744, 0.0018], ["Ge", 0.4692, 0.7619, 0.9999], ["O", 0.5156, 0.9678, 0.9203], ["O", 0.7307, 0.0377, 0.9638], ["Ba", 0.6641, 0.2628, 0.8361], ["O", 0.4412, 0.9516, 0.7117], ["Ba", 0.9975, 0.0696, 0.5824], ["Ba", 0.107, 0.6741, 0.7729], ["Sc", 0.8217, 0.8119, 0.7472], ["O", 0.1556, 0.3608, 0.8765], ["O", 0.7202, 0.2883, 0.6707], ["O", 0.0024, 0.4198, 0.483], ["Ba", 0.9557, 0.0591, 0.9259], ["Ba", 0.6113, 0.9467, 0.568], ["O", 0.2091, 0.4978, 0.5244], ["Ba", 0.3254, 0.249, 0.915], ["Sc", 0.535, 0.8969, 0.6657], ["O", 0.063, 0.9229, 0.8715], ["Ba", 0.4819, 0.2021, 0.6514], ["Sc", 0.3371, 0.6314, 0.9267], ["O", 0.6135, 0.0488, 0.8182], ["Ba", 0.0481, 0.0198, 0.7426], ["O", 0.2238, 0.4785, 0.8004], ["Sc", 0.8591, 0.4884, 0.4622], ["Sc", 0.1932, 0.9565, 0.8337], ["O", 0.2671, 0.6666, 0.6124], ["Sc", 0.6634, 0.4384, 0.6488], ["Sc", 0.6907, 0.5246, 0.5334], ["O", 0.6411, 0.1529, 0.5169], ["O", 0.694, 0.205, 0.4327], ["O", 0.6869, 0.7988, 0.6971], ["Ba", 0.3733, 0.481, 0.5719], ["Ba", 0.174, 0.2475, 0.6652], ["O", 0.1316, 0.0857, 0.8043], ["Sc", 0.8828, 0.2061, 0.673], ["O", 0.8264, 0.7904, 0.4197], ["O", 0.1744, 0.0468, 0.5387], ["O", 0.9862, 0.5782, 0.4246], ["O", 0.1188, 0.1414, 0.4038], ["Sc", 0.3642, 0.8159, 0.6066], ["Ba", 0.4617, 0.7006, 0.8252], ["O", 0.0405, 0.2486, 0.9557], ["Sc", 0.8899, 0.4047, 0.5987], ["O", 0.1828, 0.731, 0.4265], ["Ba", 0.1584, 0.7988, 0.5387], ["O", 0.3318, 0.9895, 0.8685], ["Ba", 0.773, 0.3913, 0.7448], ["O", 0.4356, 0.9834, 0.624], ["O", 0.9448, 0.0435, 0.6547], ["O", 0.4949, 0.7518, 0.6391], ["O", 0.2391, 0.036, 0.9546], ["O", 0.5338, 0.2306, 0.9577], ["O", 0.6702, 0.0002, 0.6459], ["O", 0.0795, 0.6177, 0.8621], ["O", 0.873, 0.385, 0.9862], ["O", 0.1813, 0.8165, 0.7169], ["O", 0.8719, 0.6492, 0.7257], ["Sc", 0.8384, 0.774, 0.5167], ["Sc", 0.0404, 0.76, 0.893], ["Ba", 0.522, 0.3221, 0.4732], ["O", 0.2943, 0.2016, 0.6053], ["Sc", 0.2973, 0.0456, 0.5799], ["O", 0.8592, 0.4027, 0.8121], ["Sc", 0.336, 0.8405, 0.7404], ["O", 0.8049, 0.5423, 0.6328], ["Ba", 0.8088, 0.6118, 0.8248], ["O", 0.5904, 0.8306, 0.8611], ["O", 0.5164, 0.1752, 0.8815], ["O", 0.8716, 0.7767, 0.645], ["O", 0.2556, 0.7721, 0.91], ["O", 0.3668, 0.3714, 0.9857], ["O", 0.2232, 0.5275, 0.9589], ["Ba", 0.5672, 0.7417, 0.4678], ["O", 0.604, 0.546, 0.7817], ["O", 0.3641, 0.879, 0.985], ["Sc", 0.8109, 0.9331, 0.6688], ["O", 0.8684, 0.1275, 0.4979], ["O", 0.7669, 0.1068, 0.8896], ["O", 0.1986, 0.923, 0.6064], ["O", 0.7175, 0.8951, 0.5026], ["O", 0.9343, 0.8232, 0.5645], ["Ba", 0.3901, 0.5695, 0.6705], ["Sc", 0.6219, 0.1153, 0.9246], ["Sc", 0.0487, 0.4474, 0.5342], ["O", 0.5261, 0.5148, 0.5213], ["Sc", 0.5995, 0.6635, 0.742], ["O", 0.6344, 0.6402, 0.4034], ["O", 0.4238, 0.6849, 0.739], ["O", 0.9966, 0.7582, 0.4899], ["Sc", 0.8635, 0.6871, 0.5943], ["O", 0.7297, 0.6892, 0.5595], ["O", 0.8756, 0.8803, 0.9839], ["Ba", 0.8077, 0.9301, 0.8389], ["O", 0.7425, 0.558, 0.9576], ["O", 0.7426, 0.3911, 0.4932], ["O", 0.8662, 0.7524, 0.8816], ["Sc", 0.9996, 0.7699, 0.4373], ["O", 0.5743, 0.9797, 0.44], ["O", 0.3928, 0.8559, 0.4093], ["Ba", 0.1034, 0.7902, 0.6517], ["O", 0.9723, 0.2343, 0.7181], ["Ba", 0.4197, 0.3944, 0.7597], ["Sc", 0.7913, 0.262, 0.5268], ["Sc", 0.3423, 0.9214, 0.9215], ["O", 0.9662, 0.55, 0.5732], ["O", 0.6792, 0.7837, 0.7768], ["O", 0.0145, 0.9523, 0.4324], ["Sc", 0.5144, 0.9993, 0.8607], ["O", 0.7367, 0.3839, 0.5708], ["O", 0.8582, 0.3893, 0.4085], ["O", 0.4594, 0.5062, 0.4331], ["O", 0.961, 0.3003, 0.5549], ["Ba", 0.2149, 0.5098, 0.4538], ["O", 0.5067, 0.4232, 0.629], ["O", 0.3706, 0.552, 0.8794], ["Sc", 0.7815, 0.6572, 0.6786], ["O", 0.0209, 0.7188, 0.9497], ["O", 0.3962, 0.8797, 0.5561], ["O", 0.7744, 0.6229, 0.4893], ["Ba", 0.0603, 0.2997, 0.8119], ["O", 0.8328, 0.9754, 0.7236], ["O", 0.4793, 0.6989, 0.9544], ["O", 0.3427, 0.3459, 0.6952], ["O", 0.6398, 0.5461, 0.6948], ["O", 0.9698, 0.2994, 0.6352], ["O", 0.2752, 0.842, 0.7948], ["Ba", 0.615, 0.0516, 0.7504], ["Sc", 0.2158, 0.5067, 0.854], ["Ba", 0.6878, 0.7755, 0.9271], ["O", 0.6019, 0.2662, 0.7651], ["Ba", 0.0841, 0.1449, 0.4795], ["O", 0.9487, 0.829, 0.7844], ["Sc", 0.7155, 0.0585, 0.4766], ["Ba", 0.0072, 0.4699, 0.9271], ["O", 0.278, 0.2879, 0.4377]]}, "structure_after_r2scan": {"lattice_angstrom": [[11.229, 0.0, 0.0], [0.0, 11.229, 0.0], [0.0, 0.0, 35.994]], "sites_fractional": [["Ge", 0.0307, 0.018, 0.3885], ["Ge", 0.2391, 0.2388, 0.3932], ["Ge", 0.9723, 0.485, 0.3841], ["Ge", 0.2684, 0.7748, 0.3885], ["Ge", 0.5003, 0.965, 0.396], ["Ge", 0.7603, 0.2632, 0.3915], ["Ge", 0.5198, 0.5287, 0.3878], ["Ge", 0.7463, 0.7352, 0.3824], ["Ge", 0.3818, 0.1174, 0.357], ["Ge", 0.372, 0.6275, 0.3497], ["Ge", 0.8744, 0.1222, 0.3532], ["Ge", 0.8718, 0.6189, 0.343], ["Si", 0.1308, 0.3758, 0.3523], ["Si", 0.1384, 0.8862, 0.3482], ["Si", 0.6278, 0.3785, 0.352], ["Si", 0.6285, 0.8768, 0.3494], ["Si", 0.2588, 0.0068, 0.3117], ["Si", 0.2482, 0.4997, 0.3125], ["Si", 0.7504, 0.0016, 0.3126], ["Si", 0.7436, 0.4936, 0.3096], ["Ge", 0.0017, 0.2508, 0.3135], ["Ge", 0.0077, 0.7558, 0.3117], ["Ge", 0.5008, 0.2496, 0.3147], ["Ge", 0.5014, 0.7531, 0.3114], ["Ge", 0.1264, 0.1236, 0.273], ["Ge", 0.3736, 0.3764, 0.273], ["Ge", 0.1264, 0.6236, 0.273], ["Ge", 0.3736, 0.8764, 0.273], ["Ge", 0.6264, 0.1236, 0.273], ["Ge", 0.8736, 0.3764, 0.273], ["Ge", 0.6264, 0.6236, 0.273], ["Ge", 0.8736, 0.8764, 0.273], ["Ge", 0.0014, 0.9986, 0.2331], ["Ge", 0.2486, 0.2514, 0.2331], ["Ge", 0.0014, 0.4986, 0.2331], ["Ge", 0.2486, 0.7514, 0.2331], ["Ge", 0.5014, 0.9986, 0.2331], ["Ge", 0.7486, 0.2514, 0.2331], ["Ge", 0.5014, 0.4986, 0.2331], ["Ge", 0.7486, 0.7514, 0.2331], ["Ge", 0.3736, 0.1236, 0.1941], ["Ge", 0.3736, 0.6236, 0.1941], ["Ge", 0.8736, 0.1236, 0.1941], ["Ge", 0.8736, 0.6236, 0.1941], ["Si", 0.1264, 0.3764, 0.1941], ["Si", 0.1264, 0.8764, 0.1941], ["Si", 0.6264, 0.3764, 0.1941], ["Si", 0.6264, 0.8764, 0.1941], ["Si", 0.2486, 0.9986, 0.156], ["Si", 0.2486, 0.4986, 0.156], ["Si", 0.7486, 0.9986, 0.156], ["Si", 0.7486, 0.4986, 0.156], ["Ge", 0.0014, 0.2514, 0.156], ["Ge", 0.0014, 0.7514, 0.156], ["Ge", 0.5014, 0.2514, 0.156], ["Ge", 0.5014, 0.7514, 0.156], ["Ge", 0.1264, 0.1236, 0.117], ["Ge", 0.3736, 0.3764, 0.117], ["Ge", 0.1264, 0.6236, 0.117], ["Ge", 0.3736, 0.8764, 0.117], ["Ge", 0.6264, 0.1236, 0.117], ["Ge", 0.8736, 0.3764, 0.117], ["Ge", 0.6264, 0.6236, 0.117], ["Ge", 0.8736, 0.8764, 0.117], ["Ge", 0.0031, 0.9996, 0.0768], ["Ge", 0.2487, 0.249, 0.077], ["Ge", 0.0014, 0.5024, 0.0772], ["Ge", 0.2437, 0.7529, 0.0765], ["Ge", 0.5019, 0.9981, 0.0762], ["Ge", 0.7461, 0.2534, 0.0765], ["Ge", 0.502, 0.5012, 0.0771], ["Ge", 0.7486, 0.7484, 0.0766], ["Ge", 0.3736, 0.1231, 0.0372], ["Ge", 0.3627, 0.6161, 0.0391], ["Ge", 0.8713, 0.1216, 0.0387], ["Ge", 0.8735, 0.6223, 0.037], ["Si", 0.1258, 0.3774, 0.0391], ["Si", 0.1263, 0.8805, 0.0354], ["Si", 0.6319, 0.3878, 0.0369], ["Si", 0.6248, 0.8705, 0.0368], ["Si", 0.2692, 0.9844, 0.9981], ["Si", 0.2676, 0.4697, 0.9996], ["Si", 0.772, 0.974, 0.0024], ["Si", 0.7718, 0.4874, 0.9963], ["Ge", 0.9834, 0.2698, 0.0017], ["Ge", 0.986, 0.7639, 0.9975], ["Ge", 0.4897, 0.2718, 0.0029], ["Ge", 0.4682, 0.76, 0.0013], ["O", 0.5125, 0.9666, 0.9212], ["O", 0.7277, 0.0341, 0.9648], ["Ba", 0.6633, 0.2522, 0.8346], ["O", 0.4308, 0.9509, 0.711], ["Ba", 0.9938, 0.0766, 0.5882], ["Ba", 0.1138, 0.6659, 0.7768], ["Sc", 0.8167, 0.7796, 0.751], ["O", 0.155, 0.3494, 0.8794], ["O", 0.6819, 0.2851, 0.6716], ["O", 0.0113, 0.4127, 0.4843], ["Ba", 0.9522, 0.052, 0.9273], ["Ba", 0.5958, 0.8997, 0.5644], ["O", 0.2139, 0.4854, 0.5283], ["Ba", 0.3251, 0.2395, 0.9164], ["Sc", 0.53, 0.9016, 0.6671], ["O", 0.0602, 0.9165, 0.8716], ["Ba", 0.4464, 0.2057, 0.6614], ["Sc", 0.3373, 0.6281, 0.9281], ["O", 0.6123, 0.0375, 0.8189], ["Ba", 0.0419, 0.0345, 0.7356], ["O", 0.2169, 0.4703, 0.8036], ["Sc", 0.8688, 0.4787, 0.4614], ["Sc", 0.188, 0.9563, 0.834], ["O", 0.2502, 0.6673, 0.622], ["Sc", 0.6369, 0.4316, 0.6466], ["Sc", 0.6944, 0.5185, 0.5287], ["O", 0.636, 0.1473, 0.5127], ["O", 0.696, 0.201, 0.4306], ["O", 0.6712, 0.7909, 0.6981], ["Ba", 0.3896, 0.5376, 0.5681], ["Ba", 0.1195, 0.3026, 0.6681], ["O", 0.1152, 0.0774, 0.8027], ["Sc", 0.8305, 0.1806, 0.6698], ["O", 0.8252, 0.7842, 0.4209], ["O", 0.1826, 0.0553, 0.5433], ["O", 0.9921, 0.5726, 0.4248], ["O", 0.1143, 0.1446, 0.4049], ["Sc", 0.3503, 0.809, 0.6096], ["Ba", 0.4588, 0.6976, 0.8249], ["O", 0.0347, 0.2428, 0.9567], ["Sc", 0.8653, 0.3921, 0.5954], ["O", 0.1848, 0.7272, 0.4268], ["Ba", 0.1566, 0.8171, 0.5381], ["O", 0.3268, 0.9901, 0.8698], ["Ba", 0.7569, 0.386, 0.7422], ["O", 0.4356, 0.9865, 0.6184], ["O", 0.9351, 0.0222, 0.6592], ["O", 0.4889, 0.7556, 0.6408], ["O", 0.2367, 0.0327, 0.9565], ["O", 0.5321, 0.2287, 0.9586], ["O", 0.6717, 0.0202, 0.6629], ["O", 0.0828, 0.6043, 0.8694], ["O", 0.8719, 0.3827, 0.9884], ["O", 0.1674, 0.82, 0.7198], ["O", 0.8494, 0.6276, 0.7223], ["Sc", 0.8414, 0.7685, 0.5156], ["Sc", 0.0384, 0.7557, 0.8951], ["Ba", 0.5219, 0.3152, 0.4693], ["O", 0.2372, 0.1862, 0.6222], ["Sc", 0.2833, 0.0579, 0.5904], ["O", 0.8519, 0.3911, 0.8123], ["Sc", 0.324, 0.8427, 0.7415], ["O", 0.7855, 0.5286, 0.6309], ["Ba", 0.7978, 0.6006, 0.8283], ["O", 0.5873, 0.8236, 0.8632], ["O", 0.5158, 0.171, 0.8819], ["O", 0.8503, 0.7658, 0.6438], ["O", 0.2547, 0.7694, 0.9125], ["O", 0.3661, 0.3692, 0.9879], ["O", 0.2226, 0.5247, 0.9603], ["Ba", 0.5662, 0.7241, 0.4663], ["O", 0.5843, 0.534, 0.7801], ["O", 0.3648, 0.8782, 0.987], ["Sc", 0.8037, 0.9144, 0.6751], ["O", 0.8648, 0.1182, 0.4953], ["O", 0.7652, 0.0981, 0.8905], ["O", 0.1951, 0.9156, 0.6075], ["O", 0.7138, 0.8843, 0.5015], ["O", 0.9314, 0.8106, 0.5648], ["Ba", 0.3718, 0.5659, 0.6737], ["Sc", 0.6206, 0.113, 0.925], ["Sc", 0.0512, 0.4356, 0.5366], ["O", 0.5332, 0.5283, 0.5128], ["Sc", 0.5819, 0.6552, 0.7412], ["O", 0.635, 0.6348, 0.4021], ["O", 0.407, 0.6864, 0.7409], ["O", 0.9999, 0.7636, 0.4893], ["Sc", 0.8565, 0.6761, 0.5934], ["O", 0.7241, 0.6812, 0.5578], ["O", 0.8732, 0.879, 0.9867], ["Ba", 0.8054, 0.9184, 0.8396], ["O", 0.7402, 0.5536, 0.9589], ["O", 0.7459, 0.3836, 0.4899], ["O", 0.8647, 0.7464, 0.8847], ["Sc", 0.0012, 0.7674, 0.4366], ["O", 0.5712, 0.9782, 0.4387], ["O", 0.3932, 0.8508, 0.4094], ["Ba", 0.0843, 0.7945, 0.6537], ["O", 0.9285, 0.2296, 0.7123], ["Ba", 0.4083, 0.3825, 0.7642], ["Sc", 0.7837, 0.2501, 0.5235], ["Sc", 0.3391, 0.9194, 0.9223], ["O", 0.9553, 0.535, 0.5732], ["O", 0.6639, 0.7684, 0.7774], ["O", 0.0157, 0.9495, 0.4317], ["Sc", 0.5116, 0.9936, 0.8617], ["O", 0.7189, 0.3749, 0.5663], ["O", 0.8643, 0.384, 0.4076], ["O", 0.4572, 0.5044, 0.4313], ["O", 0.9513, 0.2906, 0.5537], ["Ba", 0.2173, 0.5066, 0.456], ["O", 0.4764, 0.42, 0.6285], ["O", 0.3707, 0.5478, 0.881], ["Sc", 0.7576, 0.6465, 0.6762], ["O", 0.0186, 0.7199, 0.9521], ["O", 0.3968, 0.7995, 0.557], ["O", 0.7886, 0.6145, 0.4885], ["Ba", 0.0526, 0.294, 0.8155], ["O", 0.8424, 0.9421, 0.7302], ["O", 0.4787, 0.6975, 0.956], ["O", 0.3117, 0.3488, 0.7011], ["O", 0.615, 0.54, 0.6926], ["O", 0.917, 0.2653, 0.6304], ["O", 0.2714, 0.841, 0.7968], ["Ba", 0.6157, 0.0358, 0.7507], ["Sc", 0.2164, 0.496, 0.8574], ["Ba", 0.6856, 0.7735, 0.9286], ["O", 0.5917, 0.2513, 0.765], ["Ba", 0.0808, 0.1463, 0.4811], ["O", 0.9245, 0.7632, 0.7933], ["Sc", 0.7123, 0.0474, 0.4742], ["Ba", 0.0064, 0.4671, 0.9287], ["O", 0.2803, 0.286, 0.4375]]}, "definitions": "The barrier for holes is the channel's valence edge less the insulator's, and that for electrons is the insulator's conduction edge less the channel's. By our own rule, the glass's valence edge passes over one filled level for every 20 anions, which in oxides usually puts it 0.2 to 0.7 eV under the highest, and with nitrogen can put it further. Its conduction edge passes over up to as many empty levels that are spread over fewer than ten atoms.", "run_times": ["r²SCAN and HSE06 on the channel's crystal in our DFT code (8 atoms): 227 s on 16 vCPUs (AMD EPYC).", "melt, quench and vibrations of the glass with PET-MAD, 6 runs (99 atoms): 822 to 1,920 s each on 4 vCPUs (AMD EPYC, Intel Xeon).", "r²SCAN relaxation of the glass in our DFT code, 6 runs (99 atoms): 348 to 1,163 s each on 16 vCPUs (Intel Xeon).", "levels of the glass in our DFT code, once with HSE06 and twice with dielectric-dependent PBE0, 6 runs (99 atoms): 363 to 711 s each on 16 vCPUs (AMD EPYC, Intel Xeon).", "melt and quench of the insulator on the channel with PET-MAD, 10 runs (221 atoms): 769 to 3,725 s each on 16 vCPUs (AMD EPYC).", "r²SCAN relaxation of the stack in our DFT code, 10 runs (221 atoms): 287 to 853 s each on 16 vCPUs (AMD EPYC, Intel Xeon)."]}